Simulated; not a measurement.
{"formula": "Mg3ZnO4", "space_group": "Cm", "property": "spontaneous polarisation and its reversal", "method": {"name": "r²SCAN, by the Berry phase along a path from a relaxed non-polar structure, at 0 K", "program": "The DFT code, with our own scripts for that structure, the path, the branch and the barrier", "known_error": "In our tests on 22 ferroelectric phases, the polarisation at 0 K was typically 28% from the one measured at finite temperature and usually too high, by half or more in all five with barriers under 5 meV per atom. At worst it was 6.6 times the measured one in SrBi₂Ta₂O₉ and 3.5 times in Sn₂P₂S₆, or 1.9 and 2.3 times other published values, which we took up only after seeing those misses. No measurement tests the barrier or the field."}, "notes": ["The polarisation is the change from the reference, a non-polar structure halfway to the reversed crystal, on the one branch that the Berry phase follows over 7 points of a path from there to the crystal, which are interpolated and not relaxed. It is the charge that this route carries, and one that moves other atoms, or turns whole molecules, can give another size or the opposite sign.", "A reference has to be non-polar with this model's order of the atoms, which can rule out the usual route, so the disordered alloy's barrier may be far lower. Two orders of one nitride alloy gave us 169 and 404 meV per atom.", "The components add as vectors along the cell's oblique axes, and so aren't projections.", "The reference was relaxed with its symmetry held, and is given with its own axes, origin and order of sites.", "The ideal field comes from the path's steepest slope of the energy against the polarisation, with the whole crystal turning over at once. Real crystals switch at far lower fields, by moving the walls between domains, if they don't break down first.", "Of three far references that were found, DFT was given only the one that a learned potential, PET-OMat, chose after relaxing each itself. No value here is the potential's.", "The remaining notes are on the crystal's structure and ground state.", "The gap in r²SCAN is typically 20 to 30% too narrow, by our tests."], "caution": "Some of these results are doubtful; see the notes after them.", "values": {"spontaneous_polarisation_μC_per_cm2": 76.9, "switching_barrier_upper_bound_meV_per_atom": 152, "polar_well_depth_upper_bound_meV_per_atom": -60.4, "ideal_switching_field_upper_bound_MV_per_cm": 72.4, "its_components_along_the_axes_μC_per_cm2": {"a": -87.9, "c": -42.5}, "quanta_between_branches_μC_per_cm2": {"a": 198, "c": 96.0}, "shifts_along_the_polarisation_Å": {"Mg1": 0.55, "Mg2": 0.56, "Mg3": 0.57, "Zn": 0.59, "O1": 0.01, "O2": 0.0, "O3": 0.01, "O4": -0.02}, "reference_band_gap_eV": 4.21, "reference_energy_above_the_crystal_meV_per_atom": -58.5, "reference_structure": {"space_group": "Cmmm", "cell": {"a": 5.965, "b": 8.441, "c": 2.987}, "sites": [["Mg", "2a", 0, 0, 0], ["Mg", "4f", 0.25, 0.25, 0.5], ["Zn", "2b", 0.5, 0, 0], ["O", "4h", 0.2452, 0, 0.5], ["O", "4i", 0, 0.2474, 0]]}}, "structure": {"cell": {"a": 11.656, "b": 3.274, "c": 5.655, "beta": 119}, "sites": [["Mg", "2a", 0, 0, 0], ["Mg", "2a", 0.2488, 0, 0.915], ["Mg", "2a", 0.498, 0, 0.5028], ["Zn", "2a", 0.7461, 0, 0.4172], ["O", "2a", 0.0554, 0, 0.723], ["O", "2a", 0.3032, 0, 0.3046], ["O", "2a", 0.5503, 0, 0.2197], ["O", "2a", 0.8053, 0, 0.8086]], "relaxed_in": "r²SCAN", "starting_structure": "an ordered model of a disordered alloy, made by putting other elements into a structure from the Materials Project or the Crystallography Open Database and relaxing it with the learned potential PET-OMat"}, "ground_state": {"method": "r²SCAN", "program": "dft", "energy_above_hull_meV_per_atom": 82, "magnetic_order": "none"}, "notes_on_the_results": {"notes": ["The shifts of the crystal's sites run from the reference to the crystal, and are measured from the mean of the O atoms. The largest shift in any direction is 0.75 Å, of Zn.", "Barrier to reversal: at most 152 meV per atom, which is the rise out of the reference, since that lies lower. The crystal needs only 93.7 meV per atom, or less, to fall into it, over a hump at 40% of the way. The points between the two are interpolated and not relaxed, and another route could be easier.", "The path has a gap at every point that was calculated.", "Another reference, in space group I4/mmm, lies 60.4 meV per atom below the crystal, so the crystal is at best metastable, and its polar well's depth is negative by at least that much. Its unrelaxed path's barrier is 92.2 meV per atom from the crystal's side and 153 from that lower structure's. It gives the same polarisation.", "The search went on to far references, which take a large shear, or a shift of over 1.2 Å for some atom or 0.56 Å as a root mean square. Their paths' values are printed only for comparison, since a real crystal may well not switch by so long a route.", "A far one, in space group P-1, lies 331 meV per atom above the crystal. Its unrelaxed path's barrier is 436 meV per atom, and it carries 48.8 μC/cm².", "The reference lies below the crystal, so the crystal is at best metastable.", "The remaining notes are on the crystal's structure and ground state.", "Another structure of this formula, one from the Materials Project in space group Pm-3m, lies 60 meV per atom below the crystal."]}, "run_times": {"this_property": ["r²SCAN relaxation, 5 runs (8 atoms): from 4 s (128 k-points, 2 steps) to 12 s (96 k-points, 11 steps) on 4 vCPUs (AMD EPYC), summing to 43 s.", "r²SCAN relaxation (8 atoms, 112 k-points, 2 steps): 4 s on 16 vCPUs (AMD EPYC).", "r²SCAN single point, 3 runs (8 atoms): from 5 s (600 k-points) to 13 s (432 k-points) on 4 vCPUs (AMD EPYC), summing to 25 s.", "r²SCAN single point with band energies, 6 runs (8 atoms): from 4 s (128 k-points, bands at 7 k-points) to 8 s (120 k-points, bands at 143 k-points) on 4 vCPUs (AMD EPYC), summing to 35 s.", "r²SCAN single point with band energies (8 atoms, 112 k-points, bands at 343 k-points): 8 s on 16 vCPUs (AMD EPYC).", "r²SCAN single point with Berry-phase polarisation, 23 runs (8 atoms): from 11 s (8×8×8 k-mesh) to 38 s (500 k-points) on 4 vCPUs (AMD EPYC), summing to 11 min.", "r²SCAN single point with Berry-phase polarisation (8 atoms, 500 k-points): 16 s on 16 vCPUs (AMD EPYC).", "The learned potential PET-OMat, screening of polarisation-switching paths (8 atoms, 3 paths): 19 s on 4 vCPUs (AMD EPYC).", "Together these used 59 vCPU-minutes."]}}